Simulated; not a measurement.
{"formula": "Bi2S3", "space_group": "Pnma", "property": "phonon spectrum", "method": {"name": "harmonic phonons by finite displacements in r²SCAN+rVV10", "program": "Our DFT code for the forces and phonopy 4.13 for the interpolation, with our own scripts for the force constants and sums", "known_error": "In our tests of r²SCAN on insulators without moments, the highest optical frequency at Γ, without any longitudinal shift, was typically 1.3% from the measured one (91 crystals) and the entropy at 298 K 1.2% (62), with nine in ten within about 6 and 4%, but one soft polar mode was 30% too low."}, "notes": ["The force constants are from frozen waves at 8 distinct wavevectors, on a superlattice that is at least 7 Å across.", "The LO–TO splitting is from Born charges and ε∞ found by perturbation theory in our DFT code with r²SCAN.", "The sums over the modes are given whether or not the crystal survives to each temperature, and leave out anharmonicity and thermal expansion.", "An instability between the calculated wavevectors could be missed, as could a weak one to a uniform strain.", "The Debye temperature is that of a Debye spectrum with the same mean frequency, and can lie far from the usual one, which rests on the sound waves.", "The dispersion's lines are in the reciprocal axes of the conventional cell, and run from Γ up to the wave that doubles the primitive cell. A point with * is interpolated, which is least sure for the lowest branches, and can make a real mode imaginary. At ζ = 0 the longitudinal modes have their shift for that direction. On a superlattice under 10 Å across, a low mode with * can be off by half or more, as one was in our test of HfVGe. Here the interpolation may well make the lowest modes too soft.", "Wavevectors q are in the reciprocal axes of the conventional cell.", "The vibrations are calculated without spin–orbit coupling, which can shift them with such heavy atoms.", "The remaining notes are on the crystal's structure and ground state.", "Without spin–orbit coupling, the gap in r²SCAN+rVV10 of a compound of Pb, Bi or Po can be far wider than the real one, as it is in PbTe and Bi₂Te₃.", "With spin–orbit coupling a gap in r²SCAN+rVV10 is usually too narrow, so it needn't be nearer the real one than the gap without."], "caution": "Some of these results are doubtful; see the notes after them.", "structure": {"cell": {"a": 11.361, "b": 3.987, "c": 11.076}, "sites": [["Bi", "4c", 0.0132, 0.25, 0.1742], ["Bi", "4c", 0.3393, 0.25, 0.9672], ["S", "4c", 0.0491, 0.25, 0.6286], ["S", "4c", 0.2141, 0.25, 0.3067], ["S", "4c", 0.3784, 0.25, 0.5573]], "relaxed_in": "r²SCAN+rVV10", "starting_structure": "a measured one from the Crystallography Open Database"}, "values": {"has_imaginary_modes": false, "highest_frequency_cm-1": 305, "optical_frequencies_at_gamma_cm-1": [19, 29, 33, 34, 36, 42, 45, 46, 46, 51, 52, 56, 59, 61, 75, 77, 79, 84, 88, 100, 105, 107, 116, 120, 134, 173, 180, 181, 182, 190, 190, 192, 193, 200, 205, 205, 210, 217, 217, 222, 222, 226, 230, 231, 242, 244, 244, 246, 261, 267, 273, 274, 280, 281, 287, 290, 305], "frequencies_at_zone_boundary_cm-1": {"q = (1/2, 0, 0)": [14, 14, 22, 22, 33, 33, 34, 34, 40, 40, 46, 46, 52, 52, 53, 53, 73, 73, 79, 79, 86, 86, 103, 103, 112, 112, 125, 125, 177, 177, 180, 180, 192, 192, 197, 197, 203, 203, 209, 209, 217, 217, 225, 225, 230, 230, 243, 243, 246, 246, 257, 257, 267, 267, 274, 274, 290, 290, 301, 301], "q = (0, 0, 1/2)": [25, 25, 27, 27, 34, 34, 39, 39, 41, 41, 42, 42, 51, 51, 54, 54, 63, 63, 78, 78, 90, 90, 110, 110, 113, 113, 156, 156, 176, 176, 181, 181, 192, 192, 194, 194, 202, 202, 213, 213, 221, 221, 228, 228, 228, 228, 238, 238, 247, 247, 264, 264, 269, 269, 277, 277, 285, 285, 298, 298], "q = (1/2, 0, 1/2)": [26, 26, 30, 30, 32, 32, 34, 34, 41, 41, 46, 46, 54, 54, 55, 55, 58, 58, 77, 77, 92, 92, 109, 109, 113, 113, 158, 158, 175, 175, 179, 179, 191, 191, 196, 196, 197, 197, 212, 212, 222, 222, 225, 225, 228, 228, 237, 237, 252, 252, 260, 260, 265, 265, 270, 270, 295, 295, 298, 298], "q = (0, 1/2, 0)": [42, 42, 46, 46, 48, 48, 52, 52, 56, 56, 56, 56, 59, 59, 62, 62, 83, 83, 90, 90, 102, 102, 106, 106, 137, 137, 139, 139, 162, 162, 175, 175, 190, 190, 193, 193, 211, 211, 219, 219, 222, 222, 224, 224, 227, 227, 232, 232, 243, 243, 244, 244, 260, 260, 273, 273, 277, 277, 282, 282], "q = (1/2, 1/2, 0)": [44, 44, 44, 44, 50, 50, 50, 50, 54, 54, 54, 54, 62, 62, 62, 62, 86, 86, 86, 86, 105, 105, 105, 105, 138, 138, 138, 138, 167, 167, 167, 167, 191, 191, 191, 191, 212, 212, 212, 212, 222, 222, 222, 222, 231, 231, 231, 231, 244, 244, 244, 244, 268, 268, 268, 268, 279, 279, 279, 279], "q = (0, 1/2, 1/2)": [46, 46, 47, 47, 49, 49, 52, 52, 55, 55, 56, 56, 64, 64, 65, 65, 82, 82, 89, 89, 100, 100, 105, 105, 142, 142, 143, 143, 168, 168, 170, 170, 194, 194, 195, 195, 205, 205, 217, 217, 219, 219, 225, 225, 229, 229, 230, 230, 235, 235, 247, 247, 260, 260, 273, 273, 280, 280, 280, 280], "q = (1/2, 1/2, 1/2)": [47, 47, 47, 47, 51, 51, 51, 51, 54, 54, 54, 54, 66, 66, 66, 66, 85, 85, 85, 85, 103, 103, 103, 103, 142, 142, 142, 142, 169, 169, 169, 169, 196, 196, 196, 196, 210, 210, 210, 210, 220, 220, 220, 220, 224, 224, 224, 224, 247, 247, 247, 247, 270, 270, 270, 270, 278, 278, 278, 278]}, "dispersion_cm-1": {"(ζ, 0, 0)": {"ζ = 0": [0, 0, 0, 19, 30, 33, 34, 36, 42, 45, 46, 46, 51, 52, 56, 59, 64, 75, 77, 79, 84, 88, 100, 105, 107, 116, 120, 134, 173, 180, 181, 182, 190, 192, 193, 200, 205, 205, 207, 210, 217, 217, 222, 226, 230, 231, 241, 244, 244, 246, 250, 261, 267, 273, 273, 280, 285, 287, 298, 305], "ζ = 1/4*": [7, 13, 18, 18, 29, 33, 35, 36, 41, 43, 46, 46, 51, 52, 54, 56, 67, 76, 76, 80, 84, 88, 101, 106, 107, 117, 119, 131, 174, 180, 180, 181, 191, 192, 192, 201, 204, 205, 207, 210, 217, 217, 223, 226, 230, 231, 243, 243, 245, 245, 252, 261, 267, 270, 273, 277, 288, 288, 299, 304], "ζ = 1/2": [14, 14, 22, 22, 33, 33, 34, 34, 40, 40, 46, 46, 52, 52, 53, 53, 73, 73, 79, 79, 86, 86, 103, 103, 112, 112, 125, 125, 177, 177, 180, 180, 192, 192, 197, 197, 203, 203, 209, 209, 217, 217, 225, 225, 230, 230, 243, 243, 246, 246, 257, 257, 267, 267, 274, 274, 290, 290, 301, 301]}, "(0, ζ, 0)": {"ζ = 0": [0, 0, 0, 19, 29, 33, 34, 36, 42, 45, 46, 50, 51, 52, 56, 59, 61, 75, 77, 79, 84, 88, 100, 107, 116, 120, 134, 173, 180, 181, 182, 190, 190, 192, 193, 200, 202, 205, 205, 213, 217, 222, 222, 226, 230, 231, 242, 244, 244, 246, 261, 267, 269, 273, 273, 280, 281, 287, 290, 305], "ζ = 1/4*": [22, 28, 30, 35, 37, 47, 53, 54, 55, 57, 63, 66, 67, 68, 68, 72, 72, 78, 84, 88, 91, 94, 96, 97, 138, 142, 167, 169, 171, 173, 174, 181, 191, 194, 200, 203, 210, 211, 215, 217, 219, 222, 222, 228, 228, 230, 235, 236, 237, 240, 245, 246, 261, 263, 268, 275, 278, 278, 280, 287], "ζ = 1/2": [42, 42, 46, 46, 48, 48, 52, 52, 56, 56, 56, 56, 59, 59, 62, 62, 83, 83, 90, 90, 102, 102, 106, 106, 137, 137, 139, 139, 162, 162, 175, 175, 190, 190, 193, 193, 211, 211, 219, 219, 222, 222, 224, 224, 227, 227, 232, 232, 243, 243, 244, 244, 260, 260, 273, 273, 277, 277, 282, 282]}, "(0, 0, ζ)": {"ζ = 0": [0, 0, 0, 19, 29, 33, 34, 36, 42, 45, 46, 46, 51, 52, 59, 61, 61, 75, 77, 84, 88, 94, 100, 105, 107, 120, 134, 173, 173, 180, 181, 182, 190, 192, 193, 200, 205, 205, 210, 217, 217, 221, 222, 226, 230, 231, 234, 242, 244, 246, 261, 267, 273, 273, 274, 280, 281, 287, 290, 305], "ζ = 1/4*": [14, 16, 23, 23, 33, 33, 35, 37, 37, 43, 44, 45, 53, 53, 55, 61, 64, 64, 75, 84, 91, 91, 105, 107, 109, 118, 142, 167, 173, 178, 180, 183, 193, 193, 196, 197, 198, 210, 211, 212, 219, 219, 223, 229, 230, 230, 236, 241, 245, 246, 261, 267, 271, 271, 274, 280, 282, 286, 293, 303], "ζ = 1/2": [25, 25, 27, 27, 34, 34, 39, 39, 41, 41, 42, 42, 51, 51, 54, 54, 63, 63, 78, 78, 90, 90, 110, 110, 113, 113, 156, 156, 176, 176, 181, 181, 192, 192, 194, 194, 202, 202, 213, 213, 221, 221, 228, 228, 228, 228, 238, 238, 247, 247, 264, 264, 269, 269, 277, 277, 285, 285, 298, 298]}}, "density_of_states": {"bin_width_cm-1": 20, "percent_of_modes": [1, 6, 14, 9, 7, 3, 2, 3, 7, 6, 10, 12, 6, 9, 4, 0]}, "mean_frequency_cm-1": 157, "mean_frequency_by_element_cm-1": {"Bi": 74, "S": 212}, "debye_temperature_of_the_mean_frequency_K": 300, "widest_gap_cm-1": 0, "zero_point_energy_meV_per_atom": 29.1, "vibrational_free_energy_meV_per_atom": {"50 K": 28, "100 K": 22, "200 K": -1, "298 K": -36, "600 K": -184, "1000 K": -439}, "vibrational_entropy_J_per_K_mol_atoms": {"50 K": 6.7, "100 K": 15.4, "200 K": 28.9, "298 K": 38.0, "600 K": 54.9, "1000 K": 67.5}, "isochoric_heat_capacity_J_per_K_mol_atoms": {"50 K": 9.0, "100 K": 16.3, "200 K": 21.9, "298 K": 23.5, "600 K": 24.6, "1000 K": 24.8}, "isochoric_specific_heat_at_298_K_J_per_g_K": 0.229, "mean_on_site_force_constant_N_per_m": {"Bi": 98, "S": 90}, "rms_displacement_along_one_axis_at_298_K_Å": null, "rms_displacement_along_one_axis_at_0_K_Å": null, "rms_displacement_by_axis_at_298_K_Å": null}, "measured": ["The measured heat capacity is 24.44 J/(K·mol of atoms), at 298 K (quoted by the CRC Handbook of Chemistry and Physics, 2000).", "The measured standard entropy is 40.08 J/(K·mol of atoms), at 298 K (quoted by the CRC Handbook of Chemistry and Physics, 2000).", "A measured heat capacity is at constant pressure, and so tends to lie above one at constant volume. It also includes any share of the spins and of the conduction electrons.", "A measured entropy includes any share of the spins and of the conduction electrons, and what expansion adds, which a value at a fixed volume leaves out.", "Measured: heat capacity 122.2 J/(mol K) (298 K).", "Measured: heat capacity 30.4 cal/(mol K) (284 to 372 K, mean over range).", "Measured: heat capacity 29.2 cal/(mol K) (298 K).", "Measured: standard entropy 200.4 J/(mol K) (298.15 K, evaluated compilation).", "Measured: standard entropy 200 J/(mol K), or 40 J/(K·mol of atoms) (298 K).", "Measured: standard entropy 200.4 J/(mol K) (bismuthinite, 298 K)."], "ground_state": {"method": "r²SCAN+rVV10", "program": "our DFT code", "energy_above_hull_meV_per_atom": 0, "magnetic_order": "none"}, "notes_on_the_results": {"notes": ["No mode is imaginary at the wavevectors that were calculated. Between them the interpolation dips to 11i cm⁻¹ in a few modes, which is probably its own error. Calculated directly at q = (0, 1/8, 0), where it gave 11i, the lowest mode is 13 cm⁻¹.", "The optical frequencies at Γ are without the shift of the longitudinal modes, which takes none above the highest.", "The zone's boundary is listed only where a wave doubles the cell. The softest mode there has 84% of its kinetic energy on Bi and 16% on S, and moves the atoms mostly along b. Bi moves furthest.", "The spectrum has no gap wider than 6 cm⁻¹.", "The displacements are unsettled and may be far off, and the sums at 50 to 200 K are less sure than the rest, since they rest on the longest waves, which the interpolation makes too soft.", "The remaining notes are on the crystal's structure and ground state.", "Only estimates put some other structures of this formula higher, so one may still be lower. They rest partly on a stored DFT result in ABINIT's r²SCAN, shifted by a fit to the scale of our DFT code's r²SCAN+rVV10, and partly on a structure that a learned potential relaxed, and DFT didn't."]}, "run_times": {"this_property": ["Our DFT code, r²SCAN+rVV10 single point (20 atoms, 48 k-points): 83 s on 4 vCPUs (Intel Xeon).", "Our DFT code, r²SCAN+rVV10 single point, 91 runs: from 20 s (20 atoms, 72 k-points) to 34 min (160 atoms, 9 k-points) on 16 vCPUs, summing to 8.4 h.", "Our DFT code, r²SCAN DFPT permittivity and Born charges with their ground state (20 atoms, 32 k-points, 160-point k-mesh for the field's response in a reduced basis): 20 min on 16 vCPUs (Intel Xeon).", "phonopy, phonon spectrum and thermal properties from given force constants (20 atoms): 4 s on 4 vCPUs (AMD EPYC).", "phonopy, phonon density of states from given force constants (20 atoms): 2 s on 4 vCPUs (Intel Xeon).", "phonopy, phonon dispersion from given force constants (20 atoms): 2 s on 4 vCPUs (AMD EPYC).", "Together these used 140 vCPU-hours."]}}